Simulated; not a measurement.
{"formula": "PtBi4", "space_group": "I4_1/a", "property": "plasma frequency and Fermi velocity", "method": {"name": "r²SCAN+rVV10", "program": "The DFT code and BoltzTraP2 26.3.1", "known_error": "In our tests on 28 metals, its plasma frequencies missed the measured ones by 13% in the median and were mostly too high, most of all in the magnets Fe and FeSn, at 1.7 and 2.6 times the measured."}, "notes": ["BoltzTraP2 interpolated the bands from 2112 irreducible k-points. The sums over the Fermi surface are at 300 K, without spin–orbit coupling. The plasma frequency is Drude's, unscreened. All electrons are taken to have one mean free path λ, which isn't calculated. Correlations that make electrons heavier are left out."], "structure": {"origin_choice": 2, "cell": {"a": 6.554, "c": 13.37}, "sites": [["Pt", "4a", 0, 0.25, 0.125], ["Bi", "16f", 0.1895, -0.0005, 0.2794]], "relaxed_in": "r²SCAN+rVV10", "starting_structure": "a calculated one from the Alexandria database"}, "values": {"plasma_frequency_eV": 3.62, "rms_fermi_velocity_1e5_m_per_s": 5.46, "resistivity_times_mean_free_path_1e-16_ohm_m2": 22.8, "lowest_plasma_frequency_eV": 3.61, "highest_plasma_frequency_eV": 3.65, "resistivity_times_mean_free_path_along_best_axis_1e-16_ohm_m2": 21.6, "resistivity_times_mean_free_path_along_worst_axis_1e-16_ohm_m2": 23.4}, "ground_state": {"method": "r²SCAN+rVV10", "program": "dft", "energy_above_hull_meV_per_atom": 116, "magnetic_order": "none"}, "notes_on_the_results": {"notes": ["The plasma frequency is 3.61 eV in the ab plane and 3.65 along c, with a root mean square of 3.62. On their own k-mesh, these sums have 0.48 states per eV and atom at the Fermi level.", "The resistivity times λ is 23.4 × 10⁻¹⁶ Ω m² in the ab plane and 21.6 along c, with a harmonic mean of 22.8.", "The remaining notes are on the crystal's structure and ground state.", "Spin–orbit coupling takes the ground state's density of states at the Fermi level from 0.46 to 0.32 per eV per atom."]}, "run_times": {"this_property": ["r²SCAN+rVV10 single point with band energies, 10 runs (10 atoms, 144 k-points): from 8 s (bands at 39 k-points) to 85 s (bands at 1,056 k-points) on 16 vCPUs, summing to 6.7 min.", "BoltzTraP2, band interpolation and Boltzmann transport, 5 runs (10 atoms, 6 bands): from 6 s (39 irreducible k-points) to 25 s (2,112 irreducible k-points) on 4 vCPUs (Intel Xeon), summing to 53 s.", "Together these used 1.8 vCPU-hours."]}}